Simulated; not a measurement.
{"formula": "BaY2Se4", "space_group": "Cmcm", "property": "band gap", "method": {"name": "HSE06, without phonons or spin–orbit coupling, but for the values that name the coupling", "program": "dft", "known_error": "In our tests on 150 semiconductors to which it gave 1 to 4 eV, HSE06 missed the measured gap by 0.3 eV on average, and was up to about 1 eV too narrow in ionic ones."}, "notes": ["HSE06's band edges were sought on its k-mesh, at points where the ground state's bands lie at or near their edges, and where its own levels pointed to a narrower gap. So a place that symmetry doesn't fix is usually taken from those bands, and is only rough.", "The change that spin–orbit coupling makes to the gap is from HSE06 made self-consistent with it.", "In our tests on 16 gaps under 4 eV, HSE06 with the coupling was 0.2 eV narrower than measured on average, and it can be 1 eV narrower in an ionic crystal.", "Coordinates of k are in the reciprocal axes of the conventional cell."], "caution": "The crystal's structure or ground state is in some doubt; see the notes after the results.", "values": {"band_gap_eV": 1.76, "gap_type": "indirect", "valence_top_at": "Γ", "conduction_bottom_at": "zone-boundary point k = (0, 1, 0)", "least_direct_gap_eV": 2.07, "least_direct_gap_at": "near k = (0, 1, 0.17)", "band_gap_with_spin_orbit_eV": 1.62, "least_direct_gap_with_spin_orbit_eV": 2.03}, "structure": {"cell": {"a": 4.185, "b": 13.632, "c": 14.139}, "sites": [["Ba", "4c", 0, 0.1102, 0.25], ["Y", "8f", 0, 0.3651, 0.0666], ["Se", "4a", 0, 0, 0], ["Se", "4c", 0, 0.4352, 0.25], ["Se", "8f", 0, 0.2681, 0.6124]], "relaxed_in": "r²SCAN+rVV10", "starting_structure": "a calculated one from the Alexandria database"}, "ground_state": {"method": "r²SCAN+rVV10", "program": "dft", "energy_above_hull_meV_per_atom": 27, "band_gap_eV": 1.33, "magnetic_order": "none"}, "notes_on_the_results": {"notes": ["The remaining notes are on the crystal's structure and ground state.", "The crystal lies 27 meV per atom above another structure of this formula, one from the Materials Project in space group Pnma."]}, "run_times": {"this_property": ["HSE06 single point with band energies (14 atoms, 40 k-points, bands at 3 k-points): 15 s on 32 vCPUs (AMD EPYC).", "HSE06 single point with band energies (14 atoms, 12 k-points, bands at 3 k-points): 16 s on 16 vCPUs (Intel Xeon).", "r²SCAN+SOC single point with band energies (14 atoms, 20 k-points, with a search for the band edges over many further k-points): 52 s on 16 vCPUs (Intel Xeon).", "HSE06+SOC single point with band energies (14 atoms, 12 k-points, bands at 1 k-point): 27 s on 32 vCPUs (AMD EPYC).", "r²SCAN single point, 2 runs (14 atoms): 12 s (24 k-points) and 26 s (96 k-points) on 4 vCPUs (AMD EPYC).", "r²SCAN single point with band energies (14 atoms, 24 k-points, bands at 60 k-points): 11 s on 16 vCPUs (AMD EPYC).", "r²SCAN single point with band energies, 2 runs (14 atoms, 24 k-points): 17 s (bands at 10 k-points) and 19 s (bands at 9 k-points) on 4 vCPUs (AMD EPYC).", "Together these used 48 vCPU-minutes."]}}